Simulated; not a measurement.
{"formula": "Mn3Sn3Te2O16", "space_group": "Cm", "property": "effective masses", "method": {"name": "r²SCAN+U without spin–orbit coupling or phonons, as the bare bands' conductivity masses, averaged over each edge's carriers at 300 K", "program": "The DFT code and BoltzTraP2 26.3.1"}, "notes": ["A carrier's mass is the harmonic mean over directions.", "The distance to the next band is the least at one k-point, among the states within 0.1 eV of the edge.", "The masses are averaged over magnetic domains.", "A density-of-states mass is that of one band with both spins which would hold as many carriers.", "The moments are held in their order, which a real crystal may have lost at 300 K. Another order, even of nearly the same energy, can halve or double a heavy mass.", "Values are capped at 50 mₑ. A heavier mass is only rough, and the interpolation's noise can make it far too light.", "These masses can depend strongly on the U, and with the same U two codes differed by a quarter in one of our tests. Real carriers in such a crystal may hop as small polarons, which are left out.", "Coordinates of k are in the reciprocal axes of the conventional cell.", "The remaining notes are on the crystal's structure and ground state.", "In our tests on oxides, the gap in r²SCAN with a U missed measured ones by 0.5 eV on average, and was about as often too wide as too narrow.", "r²SCAN+U can choose the wrong magnetic order, or give one to a crystal that really has none."], "caution": "Some of these results are doubtful; see the notes after them.", "values": {"electron_mass_mₑ": 3.2, "electron_masses_by_direction_mₑ": {"along b": 1.9, "along a": 2.4, "normal to the ab plane": "over 50"}, "electron_density_of_states_mass_mₑ": 4.0, "effective_density_of_conduction_states_at_300_K_per_cm3": 2e+20, "conduction_bottom_at": "zone-boundary point k = (0.5, 0.5, −0.5)", "distance_to_the_next_conduction_band_of_its_spin_eV": 1.13, "distance_to_the_conduction_bottom_of_the_other_spin_eV": 0.01, "hole_mass_mₑ": 3.7, "hole_masses_by_direction_mₑ": {"along a": 1.8, "along b": 3.9, "normal to the ab plane": "over 50"}, "hole_density_of_states_mass_mₑ": 4.5, "effective_density_of_valence_states_at_300_K_per_cm3": 2.4e+20, "valence_top_at": "near k = (0, 0.21, 0.43)", "distance_to_the_next_valence_band_of_its_spin_eV": 0.32, "distance_to_the_valence_top_of_the_other_spin_eV": 1.18}, "structure": {"cell": {"a": 10.96, "b": 6.11, "c": 9.199, "beta": 91.77}, "sites": [["Mn", "2a", 0, 0, 0], ["Mn", "4b", 0.08, 0.2531, 0.4977], ["Sn", "2a", 0.3331, 0, 0.5047], ["Sn", "4b", 0.254, 0.2526, 0.0009], ["Te", "2a", 0.5042, 0, 0.7779], ["Te", "2a", 0.8388, 0, 0.285], ["O", "2a", 0.1618, 0, 0.5824], ["O", "2a", 0.1752, 0, 0.0943], ["O", "2a", 0.3536, 0, 0.8978], ["O", "2a", 0.5004, 0, 0.4053], ["O", "2a", 0.6344, 0, 0.6341], ["O", "2a", 0.6945, 0, 0.1479], ["O", "2a", 0.8254, 0, 0.8904], ["O", "2a", 0.9913, 0, 0.3971], ["O", "4b", 0.0819, 0.2733, 0.8904], ["O", "4b", 0.2621, 0.2739, 0.3975], ["O", "4b", 0.4, 0.2829, 0.1532], ["O", "4b", 0.4249, 0.2128, 0.6516]], "relaxed_in": "r²SCAN+U (U = 1.7 eV on Mn)", "starting_structure": "a calculated one from the Alexandria database"}, "ground_state": {"method": "r²SCAN+U", "program": "dft", "energy_above_hull_meV_per_atom": 140, "magnetic_order": "ferrimagnetic", "kind_of_order_is_decided_in_this_method": false}, "notes_on_the_results": {"notes": ["Electrons, whose edge lies at the zone-boundary point k = (0.5, 0.5, −0.5): 1.95 mₑ along b, 2.41 along a and 170 normal to the ab plane, with a harmonic mean of 3.22. Their density-of-states mass, that of one band with both spins which would hold as many carriers as all their valleys do, is 3.97 mₑ. At the edge's own wavevector, the next band of its spin lies 1.81 eV higher. Among the states within 0.1 eV of the edge, that vertical distance falls to about 1.13 eV. The other spin's edge lies about 0.01 eV higher.", "Holes, whose edge lies at a point near k = (0, 0.21, 0.43): 1.82 mₑ along a, 3.88 along b and 90 normal to the ab plane, with a harmonic mean of 3.67. Their density-of-states mass, that of one band with both spins which would hold as many carriers as all their valleys do, is 4.50 mₑ. At the edge's own wavevector, the next band of its spin lies 0.56 eV lower. Among the states within 0.1 eV of the edge, that vertical distance falls to about 0.32 eV. The other spin's edge lies about 1.18 eV lower.", "HSE06 puts the conduction bottom at Γ, so the electrons' masses may differ from these.", "The gap of these bands, 0.30 eV, is well under HSE06's, 1.44, but HSE06 can overstate the gaps of such compounds, so either may be the nearer.", "The real crystal may be a metal, without these band edges.", "The remaining notes are on the crystal's structure and ground state.", "The magnetic order is undecided, since the lowest states are too close to rank with confidence."], "on_the_method": {"known_error": "We have no test on magnets or on bands as narrow as its electrons' and holes', whose masses depend strongly on the functional and the U, and whose real carriers often hop as small polarons."}}, "run_times": {"this_property": ["r²SCAN+U single point with band energies, 6 runs (24 atoms, 128 k-points, spin-polarised): from 46 s (bands at 2 k-points) to 3.1 min (bands at 320 k-points) on 16 vCPUs (AMD EPYC), summing to 13 min.", "BoltzTraP2, band interpolation and Boltzmann transport (24 atoms, 4 bands, 616 irreducible k-points): 7 s on 4 vCPUs (Intel Xeon).", "Together these used 3.6 vCPU-hours."]}}